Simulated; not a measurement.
{"material": "amorphous W₇₀Si₃₀", "nominal_atomic_percent": {"Si": 30, "W": 70}, "how_its_cells_were_made": "The learned potential PET-MAD-S 1.6 cooled 6 melts of about 100 atoms (starting temperature 3000 to 3200 K) at 33 to 35 K/ps, with its pressure corrected to DFT's, to 45% of their starting temperature, and then to 300 K in a few ps. VASP, in r²SCAN at one k-point, without spin, then relaxed each glass's atoms and volume at 0 K. So fast a quench leaves more disorder than a real glass has, and the composition may really crystallise or unmix.", "cell": "Number 2 of 5. One cell's values scatter about the glass's.", "atoms_in_the_cell": {"Si": 30, "W": 70}, "structure": {"method": "A learned potential's quench, relaxed in r²SCAN by VASP.", "cubic_cell_side_angstrom": 11.496, "positions_angstrom": {"Si": [[10.76, 5.64, 1.03], [7.93, 6.94, 10.03], [6.9, 2.55, 1.45], [3.7, 0.99, 4.21], [5.35, 9.54, 6.95], [2.94, 4.5, 4.31], [9.34, 7.61, 5.23], [6.29, 5.31, 1.99], [3.4, 4.81, 6.94], [0.97, 3.71, 9.49], [0.49, 6.18, 4.26], [5.03, 5.68, 5.61], [11.27, 11.27, 4.16], [8.15, 11.1, 7.59], [11.1, 2.33, 4.7], [3.93, 5.34, 0.68], [5.54, 10.94, 4.9], [0.72, 10.92, 6.78], [5.46, 8.78, 9.26], [2.14, 9.84, 0.99], [8.26, 11.43, 10.35], [9.93, 9.55, 10.92], [9.13, 2.77, 6.17], [1.71, 0.74, 9.21], [8.02, 0.23, 4.13], [6.78, 1.94, 10.37], [5.86, 7.93, 1.77], [8.69, 5.01, 2.82], [8.8, 8.67, 1.52], [10.17, 3.0, 9.97]], "W": [[6.04, 11.31, 8.94], [6.82, 1.31, 6.2], [1.53, 5.84, 8.23], [8.16, 6.2, 0.76], [4.38, 6.32, 3.25], [6.95, 7.01, 6.23], [10.56, 0.76, 11.1], [1.78, 5.52, 2.1], [10.47, 7.31, 2.77], [11.12, 7.97, 9.27], [8.51, 1.87, 8.51], [3.46, 7.72, 0.96], [4.68, 2.99, 5.61], [10.97, 1.42, 2.23], [5.87, 4.08, 11.22], [9.17, 3.47, 0.85], [5.61, 2.87, 8.36], [3.35, 10.17, 8.55], [4.19, 10.21, 11.08], [6.18, 0.07, 0.55], [10.39, 5.54, 10.16], [4.07, 1.42, 10.06], [1.83, 2.6, 2.99], [0.45, 7.91, 0.49], [7.43, 7.15, 3.62], [4.16, 0.66, 7.0], [4.08, 7.38, 7.53], [8.6, 0.46, 1.54], [6.69, 4.31, 4.32], [9.74, 0.43, 5.92], [8.36, 9.06, 8.86], [2.65, 7.99, 9.86], [0.97, 10.12, 10.25], [1.59, 0.79, 0.45], [2.57, 6.88, 5.45], [4.32, 10.12, 2.58], [8.69, 2.58, 3.63], [1.69, 1.33, 5.64], [0.31, 3.36, 0.45], [10.48, 11.02, 8.74], [7.97, 4.32, 9.64], [7.11, 9.19, 11.25], [1.57, 5.79, 10.96], [11.06, 4.16, 3.03], [0.94, 4.17, 5.79], [3.72, 4.7, 9.57], [1.44, 8.62, 7.45], [7.28, 4.2, 6.9], [9.38, 5.13, 5.2], [2.64, 2.7, 7.86], [2.88, 3.16, 0.21], [3.87, 1.07, 1.54], [8.94, 6.63, 7.83], [4.48, 3.61, 2.5], [11.42, 1.94, 7.66], [5.98, 1.36, 3.32], [11.3, 6.72, 6.58], [1.89, 11.17, 3.13], [0.37, 8.86, 4.85], [5.43, 6.92, 10.86], [10.12, 9.3, 6.81], [6.88, 9.93, 2.77], [9.42, 9.68, 3.74], [3.08, 10.03, 5.52], [5.04, 8.37, 4.66], [1.99, 8.21, 3.03], [7.57, 9.59, 5.67], [11.16, 10.22, 1.64], [6.02, 5.78, 8.6], [10.31, 4.34, 7.76]]}}, "density": {"method": "The volume that VASP's r²SCAN gave after the learned potential's quench.", "known_error": "Against 31 measured amorphous metals it was 3% high on average, and its root-mean-square error in a change was 9%.", "g_per_cm3": 15.0}, "resistivity": {"method": "Calculated by the Kubo–Greenwood formula, in r²SCAN without spin, by our plane-wave PAW DFT code, at 500 eV on a shifted 3×3×3 mesh. The formula's delta function is broadened to a half-width of 0.1 eV at 1/e of its height. The conductivity is averaged over the axes. The structure is VASP's relaxed one, with no thermal motion, so the temperature enters only by the Fermi function. Spin–orbit coupling, localisation beyond the cell, and a real sample's impurities, voids and surfaces are left out.", "known_error": "It narrowly missed our bar on 93 measured amorphous metals with under 40% of Mn, Fe and Co. It was about 10% low on average, and the root-mean-square error of the logarithm was 26% (32% among films), against 53% for one constant. By a split made afterwards, the 71 that are based on transition metals give 21% against 28%, with 83% of clearly different pairs in the right order, where our bar is 85%. All ten that measure over 300 µΩ cm came out at 0.4 to 0.7 of that. Only one of the 93 held nitrogen, and none was a boride or phosphide of an early transition metal.", "cautions": ["Some of these results are doubtful; see the notes after them."], "at_300_k_microohm_cm": 178.0, "at_other_broadenings_microohm_cm": {"0.05 eV": 192.0, "0.2 eV": 173.0, "0.4 eV": 162.0}, "notes_on_the_results": {"cautions": ["In this cell, the program found no broadening at which the conductivity is level at 300 K.", "Among the checked alloys that were calculated at 100 to 200 µΩ cm, one constant did as well as this method (22%), so a small difference from another such alloy may not be real."]}}, "density_of_states": {"method": "Our sums over the same levels, in r²SCAN without spin, by our plane-wave PAW DFT code, each broadened by exp(−x²/s²) with s = 0.15 eV, and counting both spins.", "known_error": "It wasn't checked against measurements. A measured Sommerfeld coefficient is larger than the bare one, by the electrons' coupling to vibrations and spins.", "at_the_fermi_level_per_ev_and_atom": 0.53}, "run_times": ["r²SCAN ground state and Kubo–Greenwood sums in our DFT code (100 atoms): 159 s on 16 vCPUs (AMD EPYC)."]}